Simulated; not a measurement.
{"formula": "CaYMg14", "space_group": "P4/mmm", "property": "orbital make-up of the electronic states", "method": {"name": "r²SCAN, with Löwdin's projections of the states", "program": "our DFT code", "known_error": "In our tests on 61 crystals, our DFT code and VASP agreed within 0.05 eV on a centre and 1 point on a share nine times in ten, but another choice of orbitals often changes a share by 10 to 60% of itself, and typically moves a centre by 0.1 eV, or by 0.3 for an early metal's d and 0.7 for a metal's p."}, "notes": ["Our DFT code projects the states on free atoms' orbitals, made orthogonal by Löwdin's method, and our own script averages over energy, so counts and shares are approximate.", "A shell's centre is the mean energy of the middle 80% of its filled states, over all its element's atoms, and its marks are the means around their 10% and 90% points. Its count includes its share of the bonds, so a formally empty shell has one too.", "Energies are from the Fermi level, and states are counted down to −17 eV. A shell may have gaps between its marks, so its centre is a mean and needn't be a level. Weight in a distant band can pull a mark far out, and the centre too.", "Densities of states are of both spins, and are converged to about 5%, except beside narrow peaks and in dips. Those at the Fermi level are averaged over about 0.1 eV, so beside a steep edge they take in its tail.", "The empty d shell of Ca is projected on for the shares, and not for the counts.", "The d shells of Ca and Y are wide enough to take in part of the neighbours' states, so their weight in the filled states and at the Fermi level can be too high."], "caution": "Some of these results are doubtful; see the notes after them.", "structure": {"cell": {"a": 6.944, "c": 8.006}, "sites": [["Ca", "1a", 0, 0, 0], ["Y", "1c", 0.5, 0.5, 0], ["Mg", "1b", 0, 0, 0.5], ["Mg", "1d", 0.5, 0.5, 0.5], ["Mg", "2e", 0, 0.5, 0.5], ["Mg", "2f", 0, 0.5, 0], ["Mg", "8r", 0.2522, 0.2522, 0.2669]], "relaxed_in": "r²SCAN", "starting_structure": "a calculated one from the Alexandria database"}, "values": {"filled_shells": {"Y 4d": {"electrons_per_atom": 3.2, "centre_eV": -1.23, "lower_mark_eV": -3.1, "upper_mark_eV": -0.3}}, "states_at_the_fermi_level_per_eV_per_atom": 0.37, "mean_states_per_eV_per_atom_in_ranges_from_the_fermi_level": {"−1.5 to 0 eV": 0.46, "−0.3 to 0 eV": 0.38, "0 to 0.3 eV": 0.49, "0 to 1.5 eV": 0.48}, "shares_at_the_fermi_level_percent": {"Y 4d": 20, "Ca 3d": 13, "the rest": 67}, "states_at_the_fermi_level_per_eV_per_atom_of_its_element": {"Ca 3d": 0.76, "Y 4d": 1.17}}, "ground_state": {"method": "r²SCAN", "program": "our DFT code", "energy_above_hull_meV_per_atom": 27, "magnetic_order": "none"}, "notes_on_the_results": {"notes": ["Within 1.5 eV of the Fermi level the density of states, per eV and atom and averaged over about 0.1 eV, is highest (0.64) at +0.30 eV. Within 1.5 eV of the Fermi level it is lowest (0.36) at −0.05 eV.", "The rest of the states lies in shells that aren't named, such as most elements' outer s, or in no orbital, as between the atoms. At the Fermi level it is so large that the named shells are a poor description. Most metals' empty p shells aren't projected on, so their neighbours' counts and shares take in part of that weight.", "The remaining notes are on the crystal's structure and ground state.", "The crystal's relaxation began in space group Amm2 with 16 atoms in the primitive cell, and ended within 0.03 Å of the higher symmetry of space group P4/mmm."]}, "run_times": {"this_property": ["Our DFT code, r²SCAN single point with density of states, 2 runs (16 atoms, 5×5×5 k-mesh, 800-point k-mesh for the density of states): 16 to 38 s each on 16 vCPUs.", "Of these, the runs added for the analysis of the shells (methods run: r²SCAN) used 10 vCPU-minutes.", "Of these, the runs added for the analysis of the Fermi level (methods run: r²SCAN) used 4.3 vCPU-minutes.", "A calculation may also rest on runs that weren't added for it."]}}